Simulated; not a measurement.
{"formula": "CaLaInGa", "space_group": "F-43m", "property": "plasma frequency and Fermi velocity", "method": {"name": "r²SCAN", "program": "The DFT code and BoltzTraP2 26.3.1", "known_error": "In our tests on 28 metals, its plasma frequencies missed the measured ones by 13% in the median and were mostly too high, most of all in the magnets Fe and FeSn, at 1.7 and 2.6 times the measured."}, "notes": ["BoltzTraP2 interpolated the bands from 413 irreducible k-points. The sums over the Fermi surface are at 300 K, without spin–orbit coupling. The plasma frequency is Drude's, unscreened. All electrons are taken to have one mean free path λ, which isn't calculated. Correlations that make electrons heavier are left out."], "values": {"plasma_frequency_eV": 4.82, "rms_fermi_velocity_1e5_m_per_s": 6.36, "resistivity_times_mean_free_path_1e-16_ohm_m2": 14.1}, "structure": {"cell": {"a": 7.636}, "sites": [["Ca", "4a", 0, 0, 0], ["La", "4b", 0.5, 0.5, 0.5], ["In", "4c", 0.25, 0.25, 0.25], ["Ga", "4d", 0.75, 0.75, 0.75]], "relaxed_in": "r²SCAN", "starting_structure": "a calculated one from the Alexandria database"}, "ground_state": {"method": "r²SCAN", "program": "dft", "energy_above_hull_meV_per_atom": 99, "magnetic_order": "none"}, "notes_on_the_results": {"notes": ["On their own k-mesh, these sums have 0.61 states per eV and atom at the Fermi level."]}, "run_times": {"this_property": ["r²SCAN single point with band energies, 7 runs (4 atoms, 432 k-points): from 12 s (bands at 35 k-points) to 48 s (bands at 320 k-points) on 4 vCPUs (Intel Xeon), summing to 3.6 min.", "BoltzTraP2, band interpolation and Boltzmann transport, 4 runs (4 atoms, 4 bands): from 6 s (165 irreducible k-points) to 9 s (413 irreducible k-points) on 4 vCPUs (AMD EPYC), summing to 29 s.", "Together these used 16 vCPU-minutes."]}}